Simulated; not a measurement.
{"formula": "LiLaS2", "space_group": "P2_1/c", "property": "spin–orbit splittings at the band edges", "method": {"name": "r²SCAN with spin–orbit coupling", "program": "dft", "known_error": "In our tests on 11 semiconductors with no atom heavier than tellurium, r²SCAN's split-off energies were typically 5% under the measured ones (in Carrier and Wei, arXiv:cond-mat/0403409), while its gaps are usually too narrow, and its spin splittings have had only one test against measurement (Sakano et al., arXiv:1205.3005)."}, "notes": ["The bands, and so the gap, were made self-consistent with spin–orbit coupling, with no atom moved.", "The crystal has an inversion, which with time reversal keeps every level twofold, so no band's spins are split.", "Coordinates of k are in the reciprocal axes of the conventional cell.", "The remaining notes are on the crystal's structure and ground state.", "The gap in r²SCAN is typically 20 to 30% too narrow, by our tests."], "structure": {"cell": {"a": 6.944, "b": 7.384, "c": 7.005, "beta": 101.81}, "sites": [["Li", "4e", 0.1737, 0.1415, 0.1848], ["La", "4e", 0.297, 0.5671, 0.1953], ["S", "4e", 0.0716, 0.6339, 0.7996], ["S", "4e", 0.4152, 0.2375, 0.986]], "relaxed_in": "r²SCAN", "starting_structure": "a calculated one from the Alexandria database"}, "values": {"r²SCAN_gap_without_the_coupling_eV": 2.33, "r²SCAN_gap_with_the_coupling_eV": 2.33, "valence_top_at": "Γ", "conduction_bottom_at": "zone-boundary point k = (0.5, 0, 0)", "valence_spin_splitting_meV": 0, "valence_spin_splitting_coefficient_α_eV_Å": 0, "conduction_spin_splitting_meV": 0, "conduction_spin_splitting_coefficient_α_eV_Å": 0}, "ground_state": {"method": "r²SCAN", "program": "dft", "energy_above_hull_meV_per_atom": 0, "magnetic_order": "none"}, "notes_on_the_results": {"notes": ["Without the coupling, neither edge is a threefold level that lies clear of the other bands, so no split-off energy is given."]}, "run_times": {"this_property": ["r²SCAN+SOC single point with band energies (16 atoms, 36 k-points, with a search for the band edges over many further k-points): 16 s on 16 vCPUs (AMD EPYC)."]}}